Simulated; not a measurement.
{"formula": "La2Hf2O7", "space_group": "Fd-3m", "property": "point defect", "of": {"defect": "O vacancy", "site": ["O", "48f", 0.42, 0.125, 0.125]}, "method": {"name": "HSE06 supercell at one k-point, with the atoms held where r²SCAN left them after a search in PBEsol, and corrected for its size", "program": "VASP 6.6.1, with our DFT code for the band gap and the permittivities, and pydefect 0.10.1 for the correction", "known_error": "Seven anion vacancies' levels were 0.5 eV from measured ones on average."}, "notes": ["The remaining notes are on the crystal's structure and ground state.", "The gap in r²SCAN is typically 20 to 30% too narrow, by our tests."], "caution": "Some of these results are doubtful; see the notes after them.", "structure": {"origin_choice": 2, "cell": {"a": 10.773}, "sites": [["La", "16c", 0, 0, 0], ["Hf", "16d", 0.5, 0.5, 0.5], ["O", "8a", 0.125, 0.125, 0.125], ["O", "48f", 0.42, 0.125, 0.125]], "relaxed_in": "r²SCAN", "starting_structure": "a calculated one from the Materials Project"}, "values": {"host_band_gap_eV": 5.98, "stable_charges": null, "transition_levels": [{"charges": "+2/+1", "above_valence_band_eV": 3.74, "below_conduction_band_eV": 2.24}, {"charges": "+1/0", "above_valence_band_eV": 4.42, "below_conduction_band_eV": 1.56}, {"charges": "0/-2", "above_valence_band_eV": null, "below_conduction_band_eV": null}]}, "ground_state": {"method": "r²SCAN", "program": "our DFT code", "energy_above_hull_meV_per_atom": 0, "magnetic_order": "none"}, "notes_on_the_results": {"notes": ["Charges from +2 to −4 were calculated, in a supercell of 88 atoms whose images lie 10.8 Å apart. There, at one mean-value k-point, away from Γ, VASP relaxed 17 defect structures with PBEsol, and then, with r²SCAN, the best at each charge that the defect held. A relaxation stops, often at its first step in the second functional, once it is predicted to gain under 4 meV more in the first or 8 meV in the second, and that gain is counted. One that runs out of steps may have up to 50 meV left. The size correction (after Kumagai and Oba) uses a static permittivity of 27. Of two sites it is on the one that is lowest at a charge of +2, by 1.58 eV in PBEsol. Its other charges were started only there, and on another site its levels may differ.", "VASP then ran HSE06 on seven of the defect's structures and on the perfect cell, with the atoms held. Those are the states that were stable in r²SCAN or might become so, and the hybrid hasn't tested any other charge. The valence-band top is the perfect cell's highest level, moved by r²SCAN's step from its k-point to the true top, and the gap of 6.0 eV is HSE06's by our DFT code. These values leave out spin–orbit coupling, which narrows the ground state's gap by 0.06 eV.", "The study in r²SCAN has these doubts. At a charge of −2, but for the move of the conduction-band bottom to HSE06's, electrons are bound hardly more deeply than in the perfect crystal, if at all, and may lie on the host. So that charge isn't counted. A charge more negative than −2 would be unusual for this defect, and isn't counted. Whether a charge more negative than 0 is stable isn't known, since that turns on an energy that this method can't give. The hybrid ran only on its structures, so a level beside a charge of −2 and −3 isn't settled here either.", "As the Fermi level rises through the gap, the defect's charge seems to go from +2 to +1, then 0, then −2, then −4. (+2/+1) lies 3.74 eV above the valence-band top and 2.24 eV below the conduction-band bottom. (+1/0) lies 4.42 eV above the valence-band top and 1.56 eV below the conduction-band bottom. (0/−2) isn't settled, and came out 5.07 eV above the valence-band top and 0.91 eV below the conduction-band bottom. It takes more than one electron at once, but there the charge −1 lies 0.06 eV higher, so near that a negative U isn't shown. (−2/−4) isn't settled, and came out 5.30 eV above the valence-band top and 0.68 eV below the conduction-band bottom. It takes more than one electron at once, but there the charge −3 lies 0.01 eV higher, so near that a negative U isn't shown.", "Counting from the valence-band top, the study from r²SCAN's energies, in the same gap, has (+2/+1) at 3.69 eV; (+1/0) at 4.41 eV; (0/−2) at 5.00 eV; (−2/−3) at 5.20 eV; (−3/−4) at 5.24 eV. Not all of that study's levels are settled.", "At a charge of +2, its 2 nearest Hf (at first 2.09 Å away) move about 0.25 Å outwards. At a charge of +1, with one unpaired electron and 54% of the atoms' spin on two Hf, its 2 nearest Hf (at first 2.09 Å away) move about 0.1 Å outwards. At a charge of 0, its 2 nearest Hf (at first 2.09 Å away) move by under 0.05 Å on average. At a charge of −2, its 2 nearest Hf (at first 2.09 Å away) move about 0.1 Å inwards. At a charge of −4, its 2 nearest Hf (at first 2.09 Å away) move about 0.25 Å inwards.", "Much of the conduction-band bottom lies on La, whose 4f levels r²SCAN misplaces, so the defect's levels are less sure than usual. At a charge of −4 the defect has more electrons than its kind usually holds. The extra electrons may be trapped on the host's atoms beside it, and no run shows whether they would be lower if trapped far away.", "HSE06 often makes so wide a gap too narrow, by a few tenths of an eV or, in the widest, by over 2 eV, so levels may lie further from one edge or both than is given, and one just inside the true gap may be missed.", "The remaining notes are on the crystal's structure and ground state.", "Learned potentials relaxed some other structures of this formula and put them higher, and DFT didn't calculate them, so one may still be lower."]}, "run_times": {"this_property": ["Our DFT code, HSE06 single point with band energies (22 atoms, 16 k-points, bands at 1 k-point): 55 s on 16 vCPUs (AMD EPYC).", "Our DFT code, r²SCAN single point with band energies (22 atoms, 4×4×4 k-mesh, bands at 4 k-points): 9 s on 4 vCPUs (AMD EPYC).", "Our DFT code, r²SCAN DFPT Γ-point phonons, permittivity and Born charges with their ground state (22 atoms, 3×3×3 k-mesh, further k-points of its own for the field's response): 45 s on 16 vCPUs (AMD EPYC).", "pydefect, finite-size charge corrections, 27 runs: 2 to 3 s each on 4 vCPUs (AMD EPYC), summing to 71 s.", "Its runs, timed or not, include those on the perfect crystal, and the semilocal search for the defect's structures."]}}